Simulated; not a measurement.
{"formula": "Ti3Pd4As4", "space_group": "Pm", "property": "Bader charges", "method": {"name": "r²SCAN, with Bader's analysis of the density", "program": "our DFT code", "known_error": "In our tests on over 100 crystals, our DFT code's and VASP's mean charges of an element differed by 0.01 e in the median, and by about 0.3 e at most, in perchlorates, where our DFT code's match a calculation with all the electrons."}, "notes": ["Sites are numbered by element in the order of the structure's list, and are given only where an element's atoms differ by 0.05 e or more.", "A Bader charge is not an oxidation state: in a salt it's usually smaller, and in an alloy it also counts how the atoms share the space.", "Our own script averages the atoms' charges, and gives any maximum of the density on a bond between two like atoms of a non-metal or metalloid to those atoms.", "Electrons between the atoms, as in an electride, count as an atom's unless the density has a maximum there."], "values": {"mean_charges_e": {"Ti": 1.48, "Pd": -0.42, "As": -0.69}, "charges_of_unlike_sites_e": {"Pd1": -0.35, "Pd2": -0.36, "Pd3": -0.47, "Pd4": -0.5, "As1": -0.67, "As2": -0.47, "As3": -0.72, "As4": -0.88}, "mean_basin_volumes_Å3": {"Ti": 10.6, "Pd": 17.8, "As": 20.2}}, "structure": {"cell": {"a": 6.366, "b": 3.818, "c": 7.55, "beta": 91.03}, "sites": [["Ti", "1a", 0, 0, 0], ["Ti", "1a", 0.4962, 0, 0.1286], ["Ti", "1b", 0.5817, 0.5, 0.5046], ["Pd", "1a", 0.4037, 0, 0.7542], ["Pd", "1a", 0.8972, 0, 0.3835], ["Pd", "1b", 0.1876, 0.5, 0.2541], ["Pd", "1b", 0.6785, 0.5, 0.878], ["As", "1a", 0.3097, 0, 0.4376], ["As", "1a", 0.82, 0, 0.6978], ["As", "1b", 0.2651, 0.5, 0.9338], ["As", "1b", 0.7772, 0.5, 0.1936]], "relaxed_in": "r²SCAN", "starting_structure": "a calculated one from the Open Quantum Materials Database"}, "ground_state": {"method": "r²SCAN", "program": "our DFT code", "energy_above_hull_meV_per_atom": 2, "magnetic_order": "none"}, "run_times": {"this_property": ["Our DFT code, r²SCAN single point with Bader charges (11 atoms, 480 k-points): 36 s on 16 vCPUs (AMD EPYC)."]}}